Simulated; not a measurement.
{"formula": "Ac3Si2O7Cl3", "space_group": "P2_1", "property": "electric field gradients and quadrupole couplings", "method": {"name": "r²SCAN", "program": "dft", "known_error": "In our tests on 74 crystals, 83 quadrupole couplings of various elements lay typically 10% from the measured ones, and within 25% four times in five, though small ones can be far off."}, "notes": ["The gradients are for atoms at rest. Vzz is the tensor's principal value of largest size. A coupling is the size of eQVzz/h, for the isotope's tabulated quadrupole moment Q (Stone, IAEA, INDC(NDS)-0833, 2021). A site's number counts its element's sites in the structure's order.", "The values leave out spin–orbit coupling.", "The remaining notes are on the crystal's structure and ground state.", "The gap in r²SCAN is typically 20 to 30% too narrow, by our tests."], "caution": "Some of these results are doubtful; see the notes after them.", "values": {"sites": {"Ac1": {"Vzz_1e21_V_per_m2": 28.6, "asymmetry": 0.89}, "Ac2": {"Vzz_1e21_V_per_m2": -41.2, "asymmetry": 0.36}, "Ac3": {"Vzz_1e21_V_per_m2": -44.1, "asymmetry": 0.42}, "Si1": {"Vzz_1e21_V_per_m2": -2.37, "asymmetry": 0.68}, "Si2": {"Vzz_1e21_V_per_m2": 2.58, "asymmetry": 0.82}, "O1": {"Vzz_1e21_V_per_m2": 3.53, "asymmetry": 0.31, "isotope": "17O", "quadrupole_coupling_size_MHz": 2.18, "highest_NQR_line_MHz": 0.643}, "O2": {"Vzz_1e21_V_per_m2": 3.86, "asymmetry": 0.14, "isotope": "17O", "quadrupole_coupling_size_MHz": 2.39, "highest_NQR_line_MHz": 0.713}, "O3": {"Vzz_1e21_V_per_m2": 4.11, "asymmetry": 0.46, "isotope": "17O", "quadrupole_coupling_size_MHz": 2.55, "highest_NQR_line_MHz": 0.736}, "O4": {"Vzz_1e21_V_per_m2": 8.48, "asymmetry": 0.23, "isotope": "17O", "quadrupole_coupling_size_MHz": 5.25, "highest_NQR_line_MHz": 1.56}, "O5": {"Vzz_1e21_V_per_m2": 2.92, "asymmetry": 0.24, "isotope": "17O", "quadrupole_coupling_size_MHz": 1.81, "highest_NQR_line_MHz": 0.536}, "O6": {"Vzz_1e21_V_per_m2": 3.62, "asymmetry": 0.34, "isotope": "17O", "quadrupole_coupling_size_MHz": 2.24, "highest_NQR_line_MHz": 0.658}, "O7": {"Vzz_1e21_V_per_m2": 4.49, "asymmetry": 0.6, "isotope": "17O", "quadrupole_coupling_size_MHz": 2.78, "highest_NQR_line_MHz": 0.785}, "Cl1": {"Vzz_1e21_V_per_m2": 4.32, "asymmetry": 0.89, "Vzz_axis": "towards a neighbouring Ac", "isotope": "35Cl", "quadrupole_coupling_size_MHz": 8.53, "highest_NQR_line_MHz": 4.79}, "Cl2": {"Vzz_1e21_V_per_m2": 3.1, "asymmetry": 0.89, "Vzz_axis": "towards a neighbouring Ac", "isotope": "35Cl", "quadrupole_coupling_size_MHz": 6.12, "highest_NQR_line_MHz": 3.44}, "Cl3": {"Vzz_1e21_V_per_m2": -4.69, "asymmetry": 0.33, "Vzz_axis": "towards a neighbouring O", "isotope": "35Cl", "quadrupole_coupling_size_MHz": 9.27, "highest_NQR_line_MHz": 4.72}}}, "structure": {"cell": {"a": 5.5, "b": 12.43, "c": 8.129, "beta": 108.95}, "sites": [["Ac", "2a", 0.0097, 0, 0.4227], ["Ac", "2a", 0.2747, 0.027, 0.973], ["Ac", "2a", 0.4223, 0.7443, 0.3009], ["Si", "2a", 0.2237, 0.3415, 0.9334], ["Si", "2a", 0.3976, 0.4512, 0.311], ["O", "2a", 0.0739, 0.8826, 0.137], ["O", "2a", 0.1191, 0.4989, 0.3033], ["O", "2a", 0.2595, 0.2163, 0.9024], ["O", "2a", 0.3707, 0.3804, 0.1342], ["O", "2a", 0.3737, 0.4043, 0.8162], ["O", "2a", 0.403, 0.0478, 0.6991], ["O", "2a", 0.4545, 0.889, 0.5113], ["Cl", "2a", 0.0128, 0.2521, 0.495], ["Cl", "2a", 0.1699, 0.6305, 0.9348], ["Cl", "2a", 0.4552, 0.1201, 0.3406]], "relaxed_in": "r²SCAN", "starting_structure": "a guess, made by putting other elements into another crystal's structure, and relaxing or resizing it with learned potentials"}, "ground_state": {"method": "r²SCAN", "program": "dft", "energy_above_hull_meV_per_atom": 0, "magnetic_order": "none"}, "notes_on_the_results": {"notes": ["By Löwdin's projections, Cl1's p orbital along the axis of Vzz holds 1.75 electrons, and the two across it 1.81 each on average; Cl2's p orbital along the axis of Vzz holds 1.76 electrons, and the two across it 1.81 each on average; Cl3's p orbital along the axis of Vzz holds 1.84 electrons, and the two across it 1.76 each on average. These counts move charge from anions to cations, so they compare only between sites with like neighbours, and to about 0.03 electron. In our tests an imbalance of under 0.2 electron followed the gradient poorly.", "We haven't compared a gradient at Ac1, Ac2 and Ac3 with measurement, so the known error doesn't cover it.", "Where the asymmetry is near 1, Vzz's sign and axis say little."]}, "run_times": {"this_property": ["r²SCAN single point with electric field gradients (30 atoms, 90 k-points): 64 s on 16 vCPUs (Intel Xeon).", "r²SCAN single point (30 atoms, 90 k-points): 2.0 min on 16 vCPUs (Intel Xeon).", "Together these used 49 vCPU-minutes."]}}